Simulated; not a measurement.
{"formula": "LiCl", "space_group": "Fm-3m", "property": "the elastic constants, and the bulk, shear and Young's moduli", "method": {"name": "small strains, starting from the crystal as relaxed in optB88-vdW", "program": "VASP 6.6.1", "run_in": "optB88-vdW", "as_run": ["VASP strained the relaxed crystal, in optB88-vdW."], "in_general": "The cell is strained slightly along each independent direction, its atoms are relaxed, and the elastic constants are read from the stresses, in the ground state's own method and magnetic order. The moduli are Hill's means for a dense polycrystal at 0 K. They say how a perfect crystal gives at first, and nothing of when it yields or breaks. Our DFT code, VASP or ABINIT gives the forces and stresses, and our own scripts fit the constants to them. Outside our DFT code they also relax the atoms, and they correct VASP's stress for its cutoff."}, "notes": ["VASP strained the relaxed crystal, in optB88-vdW."], "values": {"bulk_modulus_in_GPa": 35, "shear_modulus_in_GPa": 24, "Young's_modulus_in_GPa": 58}, "structure": {"cell": {"a": 5.105}, "sites": [["Li", "4a", 0, 0, 0], ["Cl", "4b", 0.5, 0.5, 0.5]], "relaxed_in": "optB88-vdW", "starting_structure": "a measured one from the Crystallography Open Database"}, "notes_on_the_results": {"notes": ["Elastic constants in GPa (atoms relaxed under strains of about 1%): C₁₁ = 61.5, C₁₂ = 22.1, C₄₄ = 26.7.", "A polycrystal, by Hill's mean: bulk modulus 35.2 GPa, shear modulus 23.6 GPa, Young's modulus 57.9 GPa, Poisson's ratio 0.23."]}, "run_times": {"this_calculation": ["The learned potential PET-OMat, finite-difference Hessian to precondition DFT's relaxation, 2 runs (2 atoms): 1 s each on 4 vCPUs (AMD EPYC).", "VASP, optB88-vdW relaxation in a fixed cell for the elastic constants, 2 runs (2 atoms, 8×8×8 k-mesh, 1 step): 10 to 11 s each on 16 vCPUs.", "Together these used 5.7 vCPU-minutes."]}}